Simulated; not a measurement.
{"formula": "Rb3Ag2PdBr9", "space_group": "P-3m1", "property": "Bader charges", "method": {"name": "r²SCAN+rVV10, with Bader's analysis of the density", "program": "our DFT code", "known_error": "In our tests on over 100 crystals, our DFT code's and VASP's mean charges of an element differed by 0.01 e in the median, and by about 0.3 e at most, in perchlorates, where our DFT code's match a calculation with all the electrons."}, "notes": ["Sites are numbered by element in the order of the structure's list, and are given only where an element's atoms differ by 0.05 e or more.", "A Bader charge is not an oxidation state: in a salt it's usually smaller, and in an alloy it also counts how the atoms share the space.", "Our own script averages the atoms' charges, and gives any maximum of the density on a bond between two like atoms of a non-metal or metalloid to those atoms.", "Electrons between the atoms, as in an electride, count as an atom's unless the density has a maximum there."], "caution": "The crystal's structure or ground state is in some doubt; see the notes after the results.", "values": {"mean_charges_e": {"Rb": 0.87, "Ag": 0.62, "Pd": 0.62, "Br": -0.5}, "charges_of_unlike_sites_e": {"Br1": -0.56, "Br2": -0.47}, "mean_basin_volumes_Å3": {"Rb": 29.1, "Ag": 17.1, "Pd": 15.3, "Br": 34.1}}, "structure": {"cell": {"a": 7.494, "c": 9.128}, "sites": [["Rb", "1a", 0, 0, 0], ["Rb", "2d", "1/3", "2/3", 0.3243], ["Ag", "2d", "1/3", "2/3", 0.8285], ["Pd", "1b", 0, 0, 0.5], ["Br", "3e", 0.5, 0, 0], ["Br", "6i", 0.1609, 0.8391, 0.66]], "relaxed_in": "r²SCAN+rVV10", "starting_structure": "a calculated one from the Alexandria database"}, "ground_state": {"method": "r²SCAN+rVV10", "program": "our DFT code", "energy_above_hull_meV_per_atom": 8, "magnetic_order": "none"}, "notes_on_the_results": {"notes": ["The remaining notes are on the crystal's structure and ground state.", "In our runs, under 1% of the halogen-rich crystals that began from a measured structure were metals without moments. So the real crystal may distort, split its valences or take moments, and have a gap, though HSE06 seldom opened one in such a metal's own structure."]}, "run_times": {"this_property": ["Our DFT code, r²SCAN+rVV10 single point with Bader charges (15 atoms, 288 k-points): 15 s on 16 vCPUs (Intel Xeon)."]}}